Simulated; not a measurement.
{"formula": "NbCo2Rh", "space_group": "P4/mmm", "property": "Bader charges", "method": {"name": "r²SCAN, with Bader's analysis of the density", "program": "our DFT code", "known_error": "In our tests on over 100 crystals, our DFT code's and VASP's mean charges of an element differed by 0.01 e in the median, and by about 0.3 e at most, in perchlorates, where our DFT code's match a calculation with all the electrons."}, "notes": ["A Bader charge is not an oxidation state: in a salt it's usually smaller, and in an alloy it also counts how the atoms share the space.", "Our own script averages the atoms' charges, and gives any maximum of the density on a bond between two like atoms of a non-metal or metalloid to those atoms.", "Electrons between the atoms, as in an electride, count as an atom's unless the density has a maximum there.", "The remaining notes are on the crystal's structure and ground state.", "r²SCAN puts the magnetic metals Cr, Fe and Co too low in energy beside many of their compounds, so one that has been made can seem unstable, most of all where that element is among its competing phases.", "r²SCAN can give a metal moments that are too large, or that the real one lacks, and can choose the wrong order."], "structure": {"cell": {"a": 3.705, "c": 3.79}, "sites": [["Nb", "1a", 0, 0, 0], ["Co", "2e", 0, 0.5, 0.5], ["Rh", "1c", 0.5, 0.5, 0]], "relaxed_in": "r²SCAN", "starting_structure": "a calculated one from the Alexandria database"}, "values": {"mean_charges_e": {"Nb": 1.3, "Co": -0.21, "Rh": -0.88}, "mean_basin_volumes_Å3": {"Nb": 12.2, "Co": 11.9, "Rh": 16.1}}, "ground_state": {"method": "r²SCAN", "program": "our DFT code", "energy_above_hull_meV_per_atom": 42, "magnetic_order": "ferromagnetic"}, "run_times": {"this_property": ["Our DFT code, r²SCAN single point with Bader charges (4 atoms, 3,888 k-points, spin-polarised): 3.2 min on 4 vCPUs (Intel Xeon)."]}}